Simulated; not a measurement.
{"step": "TiBr4* + Al* → TiBr3* + AlBr*", "covered_by": "Al*, 24 in the cell, or 17.1 a nm²", "face": "Al₃Ti(110)", "about": "Part of a network of reactions for the thermal atomic layer deposition of Al3Ti on itself. The slab was cut from the crystal at rev-vdW-DF2's lattice (a = 3.833, c = 8.610 Å), and is 8.1 Å thick, with its lowest 57% of atoms held and Al outermost. In rev-vdW-DF2 it had the lowest surface energy of 23 endings of 9 low-index faces that aren't polar, each in its smallest cell, at chemical potentials midway between those of the film's equilibria with its two neighbouring solids. In rev-vdW-DF2's tests of this slab with Cl, CO and an adatom, a finer k-mesh than the energies' moved an energy of adsorption by up to 0.03 eV (1.9%), a wider cell (where the site was the same) by 0.007 eV (0.5%), and more held layers by 0.07 eV (4.5%), where the percentages are of those energies' mean size.", "method": "Plane-wave PAW DFT in our DFT code. rev-vdW-DF2 made the structures and vibrations, from starts that learned potentials proposed, and r²SCAN+rVV10, optB88-vdW and RPBE are single points on those structures. optB88-vdW is close kin to rev-vdW-DF2, so their agreement shows little. RPBE has no dispersion, so it binds large fragments too weakly, to the slab and to each other. A star marks what is adsorbed. Energies are electronic, with no zero-point energy unless they say so. PET-MAD ran with D3 dispersion. The slab is Al66Ti18, with its lowest 48 atoms held, in a cell of 1.40 nm² by 30 Å, with a dipole correction. Its k-mesh is 2×2 shifted for structures and 3×3 shifted for energies, which are extrapolated from a Gaussian smearing of 0.2 eV. Each energy had a search for lower electronic states. rev-vdW-DF2's also tested for a magnet, and the other methods have spin only where it found one. In a bond or a structure the slab's atoms are marked (s) and the layer's (l), and z is from the slab's highest atom under the layer alone. Atoms count as bonded within 1.22 times the sum of their covalent radii plus 0.1 Å, and hollows of different stacking aren't told apart. Wavenumbers are with the slab held still, so by the reduced mass the stretch of a bond to one of its atoms is too low, by up to about half where that atom is much the lighter. The layer is held still too, so the stretch of a heavy atom's bond to one of its light atoms can be several times too low. The layer serves as the surface. Its atoms stay near their places in the lowest arrangement found in which all touch the slab, and none of the slab's moves by over about 1.8 Å. Each energy is taken against that layer alone. Whatever the equation names is added to the whole layer. Whether such a layer would form, or last at a process's temperature, isn't tested here. Each reactant and product is at its lowest found, in a cell of its own with the whole layer. But TiBr4* was sought by landing the free molecule, so a lower form may lie behind a barrier. A path may pass through such a form, and the values still count from the given one.", "the_layer_alone_in_rev-vdW-DF2": {"copies_by_their_bonds": {"Al to 1 Al": 12, "Al to 5 Al": 6, "Al to 4 Al and 1 Ti": 6}, "contacts_of_bonding_length_between_copies": {"Al–Al": 72}}, "search": "The learned potential PET-MAD began 36 scans and 80 guesses with the bonds half made, and refined the lowest. DFT tried 2 of its lowest paths, and a lower one may exist. Moves between sites are taken to be faster than the step.", "known_errors": ["Against 15 barriers of small molecules on Ru, Rh, Ir and NiAl, derived from measurements (three are those of functionals that match molecular beams, one of them RPBE), the mean absolute error was 0.41 eV (46% of the mean size) in rev-vdW-DF2, 0.50 (55%) in r²SCAN+rVV10, 0.35 (39%) in optB88-vdW and 0.16 (18%) in RPBE. On average rev-vdW-DF2 put the 7 from the gas 0.56 eV (77%) too low, the 5 splittings on the surface 0.29 eV (31%) too low and the 3 recombinations 0.28 eV (22%) too high. In rev-vdW-DF2, 29 differences between them of over 0.2 eV (0.87 on average) were 58% off, and 86% had the right sign. So rev-vdW-DF2 missed our pass mark (0.2 eV and 25%, with differences under 50% off and 85% right in sign). RPBE met it. Trends between faces are barely tested. No measured case had a halogen, a precursor or a large ligand, or was on Mo or a silicide.", "In all 26 whole reactions that were checked against tabulated enthalpies (of metal halides, carbonyls and RuO₄), all four methods put the way from the gaseous precursor to the film too far uphill, by a mean 1.6 to 1.9 eV a molecule (47% to 57% of the mean size). Their spread doesn't show this error, and how it's shared among the steps is unknown.", "That check is of clean faces. Among spectators only two values were checked, water's binding among O on Ru and CO's barrier to burning among O on Rh (with 0.44 of a layer, against the measured 0.5), and the mean absolute error was 0.18 eV (20% of the mean size) in rev-vdW-DF2, 0.33 (37%) in r²SCAN+rVV10, 0.18 (21%) in optB88-vdW and 0.27 (30%) in RPBE. These are too few for a pass.", "A lower arrangement may exist. A fragment that is no step's reactant has seldom had such a start.", "Of 161 random states and tops on covered faces, a search twice as long from another seed found one lower by over 0.1 eV for 29 (18%), by 1.12 eV at most, and only a higher one for 25. It found one for 1 of the 2 that had none.", "In 14 random cases with no spin in the narrower cells, VASP's r²SCAN+rVV10 gave the saddles' heights over their two ends within 0.008 eV of this program's on average (1.0% of their mean size), and 0.04 eV at worst."], "outcome": "On the lowest proposed path DFT couldn't converge this step's saddle, so the barrier is only an estimate, which may be too high or too low. The top is no stationary point: DFT relaxed it with its reacting coordinates held where PET-MAD's path was highest, and with springs on any other bond within the adsorbate that was about to part. Its distances from the slab were held too, as a first relaxation slid away from that point or was otherwise unsound. ", "top_above_the_reactants_eV": {"clean": {"rev-vdW-DF2": 0.56, "r²SCAN+rVV10": 0.61, "optB88-vdW": 0.54, "RPBE": 0.47}}, "in_rev-vdW-DF2": {"apart": {"TiBr4*": "Br to 1 Al (×2)", "Al*": "Al to 6 Al"}, "at_the_top": {"bonds_to_the_slab_Å": {"Al6–Al(l)": [2.66, 2.68, 2.72, 2.78, 2.79]}, "own_bonds_Å": {"Ti1–Br2": 2.39, "Ti1–Br3": 2.38, "Ti1–Br4": 2.34, "Ti1–Br5": 2.37, "Br2–Al6": 2.88}, "bader_charge_e": -0.34, "bader_charges_e": {"Ti1": 1.68, "Br2": -0.58, "Br3": -0.56, "Br4": -0.47, "Br5": -0.54, "Al6": 0.14}, "work_function_eV": {"the_layer_alone": 4.32, "with_it": 4.75}, "moment_of_the_cell_μB": 0.37, "wavenumbers_cm-1": "7i 8 14 20 24 27 54 57 69 78 79 124 176 208 214 325 342 357"}}, "notes": ["The equation's Al* is a further atom on the whole layer, which is often bound more weakly than the layer's own, and its coverage isn't the layer's. Handing the same piece to the layer's own atoms is another step, the plain splitting.", "TiBr4* is bound differently on the clean face (Ti to 4 Al and 1 Ti; Br to 1 Al (×4)), so the two faces' values are of unlike states.", "TiBr4* is taken as it lands from the gas, with no full bond from its Ti to the slab. A form with one may be much lower, and may be the one in which it lands on another face.", "The two faces' tops are bound in unlike ways, so their difference includes a change of path.", "Where a top lies below the reactants or the products, the barrier is only the rise to the higher of those."], "doubts": ["Some of these results are doubtful; see the notes after them."], "notes_on_the_results": {"doubts": ["TiBr4* on the clean face has a moment in r²SCAN+rVV10 that differs from rev-vdW-DF2's by over 2 μB, so that energy may include the slab's own magnetism.", "TiBr4* on the clean face had the program's warning on its electronic state: unconfirmed state.", "Al* moves an atom of the slab or the layer by 1.48 Å, so it doesn't simply lie on the face as that was cut.", "The clean face's top has a moment in r²SCAN+rVV10 that differs from rev-vdW-DF2's by over 2 μB, so that energy may include the slab's own magnetism."]}, "run_times": ["a search for a fragment's layers with the learned potential PET-MAD (114 atoms): 1,811 s on 16 vCPUs (AMD EPYC).", "anneals by molecular dynamics, and relaxations with a learned potential, and not DFT (108 atoms): 63 s on one shared H100.", "relaxations with a learned potential, and not DFT (108 atoms): 2 s on one shared H100.", "rev-vdW-DF2 relaxation of a slab in our DFT code, 4 runs (108 atoms): 74 to 200 s each on 16 vCPUs (AMD EPYC).", "rev-vdW-DF2 single point on a slab in our DFT code, with a search for lower electronic states, 3 runs (108 atoms): 25 to 234 s each on 16 vCPUs (AMD EPYC).", "a search for a fragment's poses with the learned potential PET-MAD (113 atoms): 417 s on 16 vCPUs (AMD EPYC).", "a search for a step's saddles with the learned potential PET-MAD (114 atoms): 3,986 s on 16 vCPUs (AMD EPYC).", "rev-vdW-DF2 search for a saddle and its ends in our DFT code, with the learned potential PET-MAD choosing the steps (114 atoms): 3,028 s on 16 vCPUs (AMD EPYC).", "r²SCAN+rVV10 single point on a slab in our DFT code, with a search for lower electronic states (108 atoms): 122 s on 16 vCPUs (AMD EPYC).", "optB88-vdW single point on a slab in our DFT code, with a search for lower electronic states (108 atoms): 81 s on 16 vCPUs (Intel Xeon).", "RPBE single point on a slab in our DFT code, with a search for lower electronic states (108 atoms): 51 s on 16 vCPUs (Intel Xeon).", "rev-vdW-DF2 relaxation of a held top in our DFT code, with the learned potential PET-MAD choosing the steps (114 atoms): 454 s on 16 vCPUs (Intel Xeon).", "rev-vdW-DF2 single point on a slab in our DFT code, with a search for lower electronic states (114 atoms): 150 s on 32 vCPUs (AMD EPYC).", "r²SCAN+rVV10 single point on a slab in our DFT code, with a search for lower electronic states (114 atoms): 568 s on 32 vCPUs (AMD EPYC).", "optB88-vdW single point on a slab in our DFT code, with a search for lower electronic states (114 atoms): 100 s on 32 vCPUs (AMD EPYC).", "RPBE single point on a slab in our DFT code, with a search for lower electronic states (114 atoms): 87 s on 32 vCPUs (AMD EPYC).", "rev-vdW-DF2 force constants of an adsorbate by finite differences in our DFT code (114 atoms): 875 s on 16 vCPUs (AMD EPYC)."]}